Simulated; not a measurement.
{"formula": "YTiIrO6", "space_group": "C2/c", "property": "Mössbauer parameters", "of": {"nucleus": "193Ir"}, "method": {"name": "r²SCAN", "program": "dft", "known_error": "These runs use the DFT code's usual PAW data, as the ground state did."}, "notes": ["The hyperfine field rests on the calculated magnetic order, leaves out its orbital and dipolar parts, which can be as large, and isn't given as a value. It has hardly been tested at this nucleus, and may be several times off.", "Spin–orbit coupling is left out, which can move the gradients at and beside Ir. In our tests it moved some heavy elements' by next to nothing, and Bi's in Bi₂Se₃ by over half.", "The gradients are those of the magnetic state, whose order, uneven filling of the orbitals or slight distortion can give a site a gradient or an asymmetry that the structure's symmetry forbids.", "The gradient at Ir depends on how its open d shell is filled, which spin–orbit coupling, left out here, can change. In our tests on four salts of Fe with nearly degenerate d orbitals, the splittings were mostly 1.6 to 3 times too large.", "The remaining notes are on the crystal's structure and ground state.", "The magnetic orders were compared without spin–orbit coupling, which is strong on Ir, and can change which is lowest.", "r²SCAN can choose the wrong magnetic order, or give one to a crystal that really has none."], "caution": "The crystal's structure or ground state is in some doubt; see the notes after the results.", "values": {"sites": {"Ir": {"isomer_shift_mm_per_s": -0.12, "quadrupole_splitting_mm_per_s": 2.14, "Vzz_1e21_V_per_m2": 13.6, "asymmetry": 0.32, "Vzz_axis": "towards a neighbouring O", "contact_hyperfine_field_T": null}}}, "structure": {"cell": {"a": 5.071, "b": 8.853, "c": 9.848, "beta": 91.01}, "sites": [["Y", "4a", 0, 0, 0], ["Ti", "4e", 0, 0.3454, 0.25], ["Ir", "4e", 0, 0.6651, 0.25], ["O", "8f", 0.1398, 0.4994, 0.1351], ["O", "8f", 0.1779, 0.1758, 0.6425], ["O", "8f", 0.1813, 0.1772, 0.1437]], "relaxed_in": "r²SCAN", "starting_structure": "a calculated one from the Alexandria database"}, "ground_state": {"method": "r²SCAN", "program": "dft", "energy_above_hull_meV_per_atom": 64, "magnetic_order": "antiferromagnetic"}, "notes_on_the_results": {"notes": ["The parameters are for atoms at rest. Velocities are for the γ ray of 73 keV. The splitting has the sign of eQVzz, for the ground level's tabulated quadrupole moment Q of +751 mb (Stone, IAEA, INDC(NDS)-0833, 2021).", "At Ir the calculation gives a contact hyperfine field of size 62.7 T.", "By Löwdin's projections in the DFT code, Ir's d orbitals hold 6.74 electrons, and dxy + dx²−y² − (dxz + dyz)/2 − dz² is +0.43, with z along the axis of Vzz. These counts move charge from anions to cations, so they compare only between sites with like neighbours, and to about 0.03 electron. A positive imbalance makes Vzz more positive, but uneven p orbitals, which aren't counted, often outweigh it.", "The isomer shift is against Ir metal, from the density at the nucleus by a straight line that is fitted to the measured shifts of 7 sites. So few sites make the known error itself unsure, and five of them are complex ions, which we calculated in salts of our own choice.", "The remaining notes are on the crystal's structure and ground state.", "The crystal's relaxation began in space group P-31c with 18 atoms in the primitive cell, and didn't keep that symmetry.", "Without a U, the gap in r²SCAN of a compound with moments on an open d shell can be several times too narrow.", "By the formula's charges, its Ir has four 5d electrons, and in an octahedron spin–orbit coupling usually leaves such an ion with no moment (J = 0). So the real crystal may well have no moments on Ir, and no order of them. In our tests K₂OsBr₆ and Ba₂YIrO₆ kept their moments even with the coupling, though both are really non-magnetic (Warzanowski et al., doi:10.1103/PhysRevB.108.125120, 2023; and Hammerath et al., arXiv:1707.06027, 2017)."]}, "run_times": {"this_property": ["r²SCAN single point with electric field gradients (36 atoms, 112 k-points, spin-polarised): 3.7 min on 16 vCPUs (Intel Xeon).", "r²SCAN single point (36 atoms, 112 k-points, spin-polarised): 2.8 min on 16 vCPUs (AMD EPYC).", "Together these used 1.7 vCPU-hours."]}}